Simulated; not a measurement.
{"formula": "Cu3AsSeS3", "space_group": "Cm", "property": "Seebeck coefficient against doping and temperature", "of": {"carriers": "electrons"}, "method": {"name": "Boltzmann equation at a constant relaxation time, on r²SCAN's bands with spin–orbit coupling", "program": "The DFT code and BoltzTraP2 26.3.1", "known_error": "In our tests on six undoped semimetals at 300 K, it had the wrong sign in four, and missed the measured coefficients by 9 to 177 μV/K. In later tests with the DFT code on ScAs and WSi₂, whose bands overlap by over 1 eV, it had the right signs, and missed their small coefficients by up to 7 μV/K. Our only test on a doped crystal whose bands overlap by over 0.1 eV in r²SCAN was Cu₃SbSe₄, which is really a semiconductor, and there it missed measured coefficients by up to 340 μV/K."}, "notes": ["BoltzTraP2 interpolated the bands from 614 k-points that symmetry leaves distinct, and misses further points near the edges by about 5 meV.", "Each mass is that of one parabolic band with as many electrons and the same conductivity or Seebeck coefficient. Those are of the electrons alone, and count the undoped crystal's own among them.", "The values without an axis are for grains of all orientations side by side. In so low a symmetry the axes are the conductivity's principal ones, which are found anew at each doping and temperature.", "While one sign of carrier conducts, the coefficient depends on how the relaxation time changes with energy, and not on its length. The second set of values has scattering in proportion to the density of states, which in doped crystals missed measurements by more, nearly always falling short, and sometimes had the wrong sign. Among undoped semimetals it had the measured sign in CoSi, NbP, NbAs, TaAs and ScAs, but on r²SCAN's bands not in Fe₂VAl.", "Doping only moves the Fermi level in the static crystal's bands, which is crude at 10²¹ per cm³. Phonon drag and polarons are left out, and whether the crystal can be so doped or so heated isn't calculated.", "The remaining notes are on the crystal's structure and ground state.", "r²SCAN puts Cu's and Ag's filled d levels too high, so such a compound's gap is typically 0.6 to 1.1 eV too narrow, and can close."], "caution": "Some of these results are doubtful; see the notes after them.", "structure": {"cell": {"a": 7.575, "b": 7.509, "c": 6.509, "beta": 125.25}, "sites": [["Cu", "2a", 0, 0, 0], ["Cu", "4b", 0.0046, 0.2646, 0.5262], ["As", "2a", 0.4894, 0, 0.0105], ["Se", "2a", 0.8767, 0, 0.2711], ["S", "2a", 0.3696, 0, 0.26], ["S", "4b", 0.3698, 0.2468, 0.7586]], "relaxed_in": "r²SCAN", "starting_structure": "a calculated one from the Open Quantum Materials Database"}, "values": {"net_doping_per_cm3": [1e+18, 1e+19, 1e+20, 1e+21], "seebeck_coefficient_microvolt_per_K": {"300 K": [34, 31, 6, -28], "600 K": [45, 43, 21, -57], "900 K": [50, 49, 34, -61]}, "seebeck_coefficient_with_scattering_by_density_of_states_microvolt_per_K": {"300 K": [-31, -32, -41, 7], "600 K": [-22, -23, -25, 7], "900 K": [-11, -11, -12, 1]}, "seebeck_coefficient_by_axis_microvolt_per_K": {"best conducting": {"300 K": [26, 22, -12, -33], "600 K": [44, 42, -9, -64], "900 K": [43, 42, 25, -75]}, "second": {"300 K": [41, 38, 10, -36], "600 K": [19, 17, 17, -69], "900 K": [16, 14, -2, -74]}, "third": {"300 K": [35, 35, 26, 7], "600 K": [76, 75, 65, -5], "900 K": [106, 105, 99, 12]}}, "conductivity_over_relaxation_time_1e18_per_ohm_m_s": {"300 K": [13, 13, 12, 30], "600 K": [18, 18, 17, 30], "900 K": [24, 24, 24, 30]}, "conductivity_over_relaxation_time_by_axis_1e18_per_ohm_m_s": {"best conducting": {"300 K": [14, 14, 14, 40], "600 K": [19, 19, 19, 39], "900 K": [27, 27, 26, 39]}, "second": {"300 K": [13, 13, 12, 38], "600 K": [19, 19, 18, 37], "900 K": [26, 26, 26, 37]}, "third": {"300 K": [12, 12, 11, 13], "600 K": [16, 15, 14, 13], "900 K": [20, 20, 19, 14]}}, "undoped_seebeck_coefficient_microvolt_per_K": {"300 K": 34, "600 K": 45, "900 K": 51}, "undoped_seebeck_coefficient_with_scattering_by_density_of_states_microvolt_per_K": {"300 K": -31, "600 K": -22, "900 K": -11}, "undoped_seebeck_coefficient_by_axis_microvolt_per_K": {"best conducting": {"300 K": 26, "600 K": 44, "900 K": 43}, "second": {"300 K": 41, "600 K": 20, "900 K": 16}, "third": {"300 K": 35, "600 K": 76, "900 K": 106}}, "undoped_conductivity_over_relaxation_time_1e18_per_ohm_m_s": {"300 K": 13, "600 K": 18, "900 K": 24}, "undoped_conductivity_over_relaxation_time_by_axis_1e18_per_ohm_m_s": {"best conducting": {"300 K": 14, "600 K": 19, "900 K": 27}, "second": {"300 K": 13, "600 K": 19, "900 K": 26}, "third": {"300 K": 12, "600 K": 16, "900 K": 20}}, "undoped_carriers_of_each_sign_per_cm3": {"300 K": 1.3e+20, "600 K": 2e+20, "900 K": 3.3e+20}, "fermi_level_above_the_conduction_band_bottom_eV": {"300 K": [0.19, 0.19, 0.22, 0.43], "600 K": [0.21, 0.21, 0.23, 0.41], "900 K": [0.22, 0.23, 0.24, 0.39]}, "conductivity_mass_in_electron_masses": {"300 K": [0.5, 0.5, 0.53, 0.92], "600 K": [0.6, 0.6, 0.62, 0.96], "900 K": [0.75, 0.75, 0.77, 1.0]}, "seebeck_mass_in_electron_masses": {"300 K": [0.61, 0.61, 0.65, 0.95], "600 K": [0.71, 0.71, 0.73, 1.1], "900 K": [0.84, 0.84, 0.86, 1.1]}, "highest_power_factor_over_relaxation_time_1e10_W_per_m_K2_s": {"300 K": 2.8, "600 K": 9.7, "900 K": 11}, "doping_at_that_power_factor_per_cm3": {"300 K": 5e+20, "600 K": 1e+21, "900 K": 1e+21}, "seebeck_coefficient_at_that_power_factor_microvolt_per_K": {"300 K": -37, "600 K": -57, "900 K": -61}, "overlap_of_these_bands_eV": 0.24}, "ground_state": {"method": "r²SCAN", "program": "dft", "energy_above_hull_meV_per_atom": 33, "magnetic_order": "none"}, "notes_on_the_results": {"notes": ["The undoped crystal's own electrons and holes change the coefficient by 10 μV/K or more up to 10²⁰ per cm³ at 300 K, up to 10²⁰ at 600 K and up to 10²¹ at 900 K, and the second set's often at heavier doping and lower temperature too. Those values, of which some even have their sign reversed, hang on the overlap, and on giving electrons and holes the same relaxation time. r²SCAN can close a real gap. HSE06 gives these bands a gap of 0.39 eV.", "The bands have an overlap of 0.24 eV, against an overlap of 0.25 eV without spin–orbit coupling. A narrow gap or an overlap can change much with the method, and these results with it.", "Within 0.3 eV of their bottom, the conduction bands have minima at the zone-boundary point k = (1, 0, −0.5) (one valley), at the zone-boundary point k = (0, 1, 0) (one valley, 0.13 eV higher) and at Γ (one valley, 0.25 eV higher). Here k is in the reciprocal axes of the conventional cell. Valleys with a barrier of under 15 meV between them count as one.", "If the real crystal has a gap, even HSE06 may leave it too narrow or closed, since the structure was relaxed without one, which can move the bonds that set it.", "The undoped values hang on the overlap, and the coefficient above all on the assumption that electrons and holes have the same relaxation time. At 300, 600 and 900 K the two sets disagree even in its sign, so the bands alone don't settle it.", "The highest power factor is sought among the dopings of 10¹⁷ to 10²¹ per cm³ that give the coefficient the carriers' own sign, and leave the Fermi level within 0.5 eV of the overlap. At 600 and 900 K it is still rising at one of those limits. At 300, 600 and 900 K its coefficient is under 100 μV/K in size, so the carriers' own conduction of heat would leave a poor thermoelectric."]}, "run_times": {"this_property": ["r²SCAN+SOC single point with band energies, 4 runs (8 atoms, 392 k-points): from 45 s (bands at 72 k-points) to 86 s (bands at 263 k-points) on 16 vCPUs (AMD EPYC), summing to 4.3 min.", "BoltzTraP2, band interpolation and Boltzmann transport (8 atoms, 12 bands, 614 irreducible k-points): 35 s on 4 vCPUs (Intel Xeon).", "BoltzTraP2, band interpolation and search for valleys (8 atoms, 12 bands, 614 irreducible k-points): 35 s on 4 vCPUs (Intel Xeon).", "Together these used 73 vCPU-minutes."]}}